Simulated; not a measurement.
{"formula": "MnO(OH)", "space_group": "P2_1/c", "property": "refractive index and optical absorption", "method": {"name": "r²SCAN+U by independent particles, moved to HSE06's gap, without excitons, local fields, phonons or spin–orbit coupling", "program": "dft", "known_error": "We have no test on magnets, and in our tests on 54 other crystals with direct gaps over 1.2 eV, it missed the refractive index measured below the gap by 3% on average."}, "notes": ["In a magnet one shift for all transitions is crude, and those within an ion's own shell, which colour many such crystals, are missing. Its magnetic order, with its orbitals, has less symmetry than the given structure, and so adds to any difference between polarisations. Domains, or warmth, would average that part out.", "The onsets share the error of HSE06's gap. In our tests on 44 magnetic insulators of 3d metals, HSE06 missed the measured gap, mostly an edge of absorption, by 0.7 eV on average, and was usually too wide.", "The remaining notes are on the crystal's structure and ground state.", "In our tests on oxides, the gap in r²SCAN with a U missed measured ones by 0.5 eV on average, and was about as often too wide as too narrow.", "r²SCAN+U can choose the wrong magnetic order, or give one to a crystal that really has none."], "caution": "The crystal's structure or ground state is in some doubt; see the notes after the results.", "values": {"refractive_index_at_long_wavelengths": 2.1, "electronic_permittivity": 4.39, "refractive_index_at_589_nm": 2.18, "refractive_index_at_589_nm_by_polarisation": {"along b": 2.03, "at 26° from a": 2.18, "at 50° from c": 2.31}, "birefringence_at_long_wavelengths": 0.258, "birefringence_at_589_nm": 0.283, "abbe_number": 16, "onset_of_direct_absorption_at_1_per_μm_eV": 3.34, "onset_above_band_gap_eV": 0.1, "onset_of_direct_absorption_at_10_per_μm_eV": 3.52, "direct_absorption_at_589_nm_per_μm": 0, "efficiency_of_an_ideal_solar_cell_0.5_μm_thick_by_direct_absorption_percent": 2.1}, "measured": ["Measured: refractive index 2.25 (manganite, at 589 nm).", "Measured: refractive index 2.24 (manganite, at 589 nm).", "Measured: size of the birefringence 0.29 (manganite, single crystal, at 589 nm).", "Measured: size of the birefringence 0.28 (manganite, at 589 nm)."], "structure": {"cell": {"a": 5.308, "b": 5.3, "c": 5.315, "beta": 114.16}, "sites": [["Mn", "4e", 0.2362, 0.012, 0.2463], ["O", "4e", 0.1252, 0.1253, 0.8798], ["O", "4e", 0.3746, 0.6228, 0.1285], ["H", "4e", 0.2816, 0.5253, 0.2307]], "relaxed_in": "r²SCAN+U (U = 1.7 eV on Mn)", "starting_structure": "a measured one from the Crystallography Open Database"}, "ground_state": {"method": "r²SCAN+U", "program": "dft", "energy_above_hull_meV_per_atom": 0, "magnetic_order": "antiferromagnetic"}, "notes_on_the_results": {"notes": ["Every transition is moved up by 1.48 eV, which makes the least direct gap 3.25 eV, as in HSE06. That is also its band gap, to within 0.02 eV.", "The transition across r²SCAN+U's least direct gap is weak: its Kane energy 2|p|²/m is 0.03 eV, as a mean over polarisations. The first transition at that point whose mean Kane energy is 1 eV or more lies 2.76 eV higher.", "Some polarisation reaches 1 per μm at 3.28 eV, and at 3.42 eV all of them do, a spread of 0.14 eV. The first polarisation lies along b and the last at 23° from a, 90° apart.", "Up to 10 eV, the mean ε₂, smoothed, has peaks of 2.4 at 3.7 eV, 4.5 at 5.7 eV, 6.0 at 6.7 eV and 3.4 at 8.8 eV.", "The remaining notes are on the crystal's structure and ground state.", "In its magnetic order, a distortion shifts atoms by up to 0.02 Å, which is averaged out in the structure that is given."]}, "run_times": {"this_property": ["HSE06 single point with band energies (32 atoms, 24 k-points, bands at 6 k-points, spin-polarised): 1.7 min on 16 vCPUs (AMD EPYC).", "r²SCAN+U single point with independent-particle optics, 2 runs (32 atoms, 160 k-points, spin-polarised): 2.2 min (1 k-point for the optics, 81 empty bands) and 29 min (112 empty bands) on 16 vCPUs (AMD EPYC).", "Together these used 8.8 vCPU-hours."]}}